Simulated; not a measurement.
{"material": "amorphous SiO₂/largely crystalline HfO₂ with an oxide layer of 50% Be and 50% Mg", "family": "dipole layers between amorphous silica and largely crystalline hafnia", "design": {"dopant": "Mg", "codopant": "Be", "share": 50}, "added_cations_1e14_per_cm2": {"Be": 3.63, "Mg": 3.63}, "method": "Learned potentials made this structure. NEP89 quenched the two films, and PET-MAD relaxed them, and then, with every mass set to 25 u, melted the middle of the stack at 5000 K, held it at 3200 K for 4.5 ps, cooled it to 1400 K in 9 ps and then to 100 K, and relaxed it. r²SCAN at 500 eV (PAW, Γ point, dipole correction) then relaxed it for up to 12 steps, towards 0.12 eV/Å. Atoms tagged 0 stayed where the potentials put them, and those tagged 2 moved as one body. The undoped stacks' and crystalline oxides' values were calculated beforehand in the DFT code, with the same PAW files. A threshold shift is the vacuum step of a blank, which is the same stack with a layer of HfO₂, less this stack's.", "check_against_measurements": "This method missed its check: for six elements, differences between mean shifts were 0.32 V off, where 0.25 was allowed and predicting no change gives 0.44. That supports a large change's direction, and not its size. The other quantities are unchecked. No measured shift was compared for Be.", "limits": "There is no silicon channel, gate metal or fixed charge, and the layer was put at the interface by hand. The potentials have no explicit long-range electrostatics. PET-MAD's energies favour large dipoles more than r²SCAN's do, so it probably exaggerates differences between layers. The slab's free faces can set its gap. The melt's height is fixed by an assumed volume for each oxide, which the added thickness mostly repeats.", "note": "This is one small glass. Its step scatters from glass to glass by 0.6 to 1.2 V, depending on the layer, so only the mean of many is a prediction. A state's shares are as the DFT code divides it among the atoms, and another division would give other shares.", "zero_of_the_shifts": "The blank only adds HfO₂ to HfO₂, which should shift nothing, yet its vacuum step lies 0.26 ± 0.05 V from that of the stack with no layer, for an unknown cause. So the zero of these shifts is unsure by about that much, and those from the blank were mostly more negative than the measured ones. This layer's mean shift is negative from the blank and positive from the stack with no layer, so the calculation doesn't show which way it moves a threshold.", "threshold_shift_of_all_cells_V": {"mean": -0.134, "standard_error": 0.073, "cells": 125, "mean_from_the_stack_with_no_layer": 0.137}, "r2SCAN": {"vacuum_step_hafnia_less_silica_eV": -0.231, "slab_gap_eV": 3.838, "highest_filled_state_shares": {"O": 0.95, "Si": 0.01, "Hf": 0.04, "Mg": 0.0, "Be": 0.0}, "lowest_empty_state_shares": {"O": 0.62, "Si": 0.37, "Hf": 0.01, "Mg": 0.01, "Be": 0.0}, "threshold_shift_V": -1.035, "largest_force_left_eV_per_angstrom": 0.052, "dopants": {"Be": {"effective_coordination_number": 3.42, "oxygen_bond_angstrom": 1.601, "share_of_its_oxygens_on_Si": 0.38, "share_of_its_oxygens_on_Hf": 0.54}, "Mg": {"effective_coordination_number": 4.26, "oxygen_bond_angstrom": 2.025, "share_of_its_oxygens_on_Si": 0.56, "share_of_its_oxygens_on_Hf": 0.5}}, "Si_O_Si_bridges": 41, "oxygens_on_one_Si": 14, "O_O_bonds": 0}, "structure_from_the_learned_potentials": {"cell_angstrom": [10.5, 10.5, 28.0], "elements": "O O Si O O O O O O Si Si O Si Si Si O O O Si O O O Si O O O Si Si O O Si O O O Si O Si O O Si O O O O O Si O Si O Si Si O O Si Si Si O O O O O Si O O O O Si Si O O O O Hf O O Hf Hf O O Hf O O O Hf O O O O O O O O O Hf O O O Hf Hf O O Hf O Hf O O Hf O Hf O Hf O O O Hf O Hf Hf O O O O O Hf Hf O Hf Hf Hf Hf O O O O O O Hf O O O O Hf O O Mg Mg O O Mg Mg Be Be O O Be Be O O O O", "tags": "0111101110000010111110111110000101101110001000100110001101101110110101012112212111112221121122221122211112222121211112222211211211111122112222221111111111111111", "positions_angstrom": [[4.499, 5.243, 8.147], [1.924, 2.804, 9.948], [5.089, 4.107, 12.24], [6.203, 7.95, 12.78], [1.955, 7.488, 10.993], [5.368, 9.921, 7.977], [5.171, 4.681, 13.762], [8.33, 10.493, 9.806], [10.206, 6.077, 10.758], [0.792, 3.009, 8.798], [7.914, 2.068, 6.524], [8.447, 5.785, 8.657], [2.76, 0.124, 5.783], [0.438, 2.083, 6.013], [8.928, 6.607, 9.937], [2.792, 8.955, 5.37], [0.393, 5.751, 17.448], [9.365, 8.148, 9.626], [8.955, 6.017, 14.855], [7.632, 6.578, 10.9], [10.294, 0.018, 11.056], [0.823, 3.657, 5.628], [3.363, 8.345, 10.811], [6.024, 1.406, 9.908], [6.241, 1.852, 15.079], [8.216, 1.761, 11.533], [10.272, 2.144, 15.587], [3.788, 9.513, 8.171], [1.086, 4.467, 8.079], [6.609, 2.054, 5.518], [2.963, 7.455, 6.201], [4.439, 7.29, 10.147], [4.731, 3.863, 5.893], [3.588, 3.424, 12.009], [4.398, 5.717, 9.732], [4.02, 1.155, 5.365], [2.464, 3.934, 10.962], [10.035, 4.891, 14.482], [3.653, 9.03, 12.272], [8.201, 5.135, 7.2], [9.337, 1.757, 5.77], [6.716, 5.608, 6.631], [1.36, 4.674, 11.875], [8.079, 3.522, 7.228], [2.84, 0.066, 7.402], [6.01, 0.874, 8.393], [5.318, 5.018, 10.891], [5.057, 2.26, 6.051], [9.622, 5.495, 6.43], [9.282, 1.229, 10.44], [6.582, 1.594, 11.418], [3.342, 8.028, 7.678], [1.396, 0.926, 5.323], [5.08, 5.308, 6.618], [1.042, 6.289, 11.65], [7.571, 7.298, 12.335], [7.493, 1.018, 7.714], [10.33, 0.719, 16.437], [5.936, 0.379, 12.233], [1.676, 6.366, 6.217], [2.922, 5.163, 10.042], [7.62, 1.134, 15.49], [9.939, 2.497, 9.66], [4.261, 6.503, 5.82], [3.337, 9.556, 9.735], [8.101, 6.315, 13.468], [0.707, 5.04, 6.567], [9.149, 9.368, 10.662], [0.707, 1.94, 7.595], [1.037, 6.709, 13.211], [5.08, 1.998, 7.664], [3.622, 1.174, 13.696], [9.078, 4.733, 21.138], [7.393, 0.702, 17.033], [8.665, 2.434, 15.38], [3.827, 2.146, 22.244], [7.327, 2.147, 22.246], [2.309, 4.626, 14.563], [5.576, 6.095, 22.618], [2.524, 2.512, 14.583], [2.054, 10.206, 18.932], [5.936, 10.256, 19.05], [8.893, 10.138, 19.088], [9.786, 9.198, 15.786], [0.323, 8.869, 20.862], [9.08, 3.29, 22.668], [3.826, 8.868, 20.859], [6.038, 7.253, 18.176], [4.591, 4.687, 16.845], [3.831, 6.147, 20.66], [0.268, 8.899, 17.62], [5.169, 2.293, 18.508], [7.321, 8.867, 20.86], [9.071, 9.981, 21.145], [7.325, 6.148, 20.66], [9.072, 0.847, 22.618], [1.601, 2.147, 18.546], [0.158, 7.099, 18.739], [5.574, 9.985, 21.148], [7.331, 3.618, 20.852], [2.076, 3.288, 22.661], [0.129, 0.604, 18.523], [9.133, 4.815, 19.077], [7.256, 8.876, 18.319], [2.236, 4.754, 19.002], [0.327, 6.149, 20.658], [5.579, 4.735, 21.137], [5.576, 0.85, 22.624], [0.324, 7.392, 22.248], [9.357, 2.23, 18.607], [3.825, 7.393, 22.248], [8.047, 8.79, 16.566], [9.071, 8.536, 22.672], [5.523, 4.925, 19.077], [0.368, 3.871, 18.299], [2.242, 7.5, 18.79], [7.232, 1.719, 18.694], [0.325, 2.145, 22.242], [2.075, 6.093, 22.614], [3.829, 3.617, 20.85], [2.075, 0.846, 22.615], [0.323, 0.898, 20.659], [5.115, 9.661, 14.257], [7.405, 5.7, 18.262], [7.322, 7.392, 22.249], [9.734, 7.396, 15.108], [3.746, 6.028, 18.462], [2.075, 9.98, 21.143], [3.925, 5.632, 15.149], [2.408, 8.777, 17.146], [7.025, 3.608, 17.605], [3.835, 10.167, 17.067], [3.869, 7.222, 14.027], [3.272, 2.026, 16.299], [3.833, 0.898, 20.661], [2.075, 8.536, 22.671], [3.428, 1.251, 18.322], [0.505, 3.276, 16.423], [7.322, 0.898, 20.662], [0.327, 3.618, 20.848], [5.572, 8.539, 22.677], [2.079, 4.732, 21.137], [9.075, 6.095, 22.616], [5.578, 3.292, 22.663], [6.945, 9.721, 13.411], [4.621, 0.632, 15.474], [1.486, 9.027, 15.346], [8.312, 10.46, 14.601], [7.014, 3.748, 15.601], [2.222, 8.242, 13.735], [4.822, 8.309, 13.475], [5.434, 3.758, 17.936], [6.183, 2.97, 12.126], [0.676, 1.906, 14.27], [0.919, 5.328, 14.086], [4.533, 0.061, 13.035], [8.493, 8.73, 12.056], [3.393, 6.995, 16.65], [7.88, 5.538, 16.023], [8.644, 7.343, 18.7]]}, "structure_after_r2SCAN": {"cell_angstrom": [10.5, 10.5, 28.0], "elements": "O O Si O O O O O O Si Si O Si Si Si O O O Si O O O Si O O O Si Si O O Si O O O Si O Si O O Si O O O O O Si O Si O Si Si O O Si Si Si O O O O O Si O O O O Si Si O O O O Hf O O Hf Hf O O Hf O O O Hf O O O O O O O O O Hf O O O Hf Hf O O Hf O Hf O O Hf O Hf O Hf O O O Hf O Hf Hf O O O O O Hf Hf O Hf Hf Hf Hf O O O O O O Hf O O O O Hf O O Mg Mg O O Mg Mg Be Be O O Be Be O O O O", "tags": "0111101110000010111110111110000101101110001000100110001101101110110101012112212111112221121122221122211112222121211112222211211211111122112222221111111111111111", "positions_angstrom": [[4.499, 5.243, 8.147], [1.955, 2.784, 9.912], [5.071, 4.097, 12.23], [6.191, 7.937, 12.748], [1.917, 7.49, 10.932], [5.368, 9.921, 7.977], [5.196, 4.656, 13.748], [8.33, 10.518, 9.806], [10.128, 6.132, 10.78], [0.792, 3.009, 8.798], [7.914, 2.068, 6.524], [8.447, 5.785, 8.657], [2.76, 0.124, 5.783], [0.438, 2.083, 6.013], [8.896, 6.665, 9.904], [2.792, 8.955, 5.37], [0.376, 5.748, 17.278], [9.378, 8.189, 9.57], [8.932, 6.014, 14.711], [7.541, 6.676, 10.776], [10.287, 0.031, 11.067], [0.823, 3.657, 5.628], [3.331, 8.338, 10.78], [6.019, 1.411, 9.896], [6.235, 1.856, 14.963], [8.203, 1.796, 11.525], [10.269, 2.134, 15.436], [3.788, 9.513, 8.171], [1.086, 4.467, 8.079], [6.609, 2.054, 5.518], [2.963, 7.455, 6.201], [4.417, 7.289, 10.127], [4.731, 3.863, 5.893], [3.541, 3.467, 12.025], [4.393, 5.714, 9.731], [4.02, 1.155, 5.365], [2.441, 3.935, 10.935], [10.026, 4.891, 14.387], [3.635, 9.032, 12.224], [8.201, 5.135, 7.2], [9.337, 1.757, 5.77], [6.716, 5.608, 6.631], [1.275, 4.655, 11.771], [8.079, 3.522, 7.228], [2.84, 0.066, 7.402], [6.01, 0.874, 8.393], [5.307, 5.012, 10.887], [5.057, 2.26, 6.051], [9.622, 5.495, 6.43], [9.284, 1.244, 10.462], [6.576, 1.571, 11.411], [3.342, 8.028, 7.678], [1.396, 0.926, 5.323], [5.08, 5.308, 6.618], [1.006, 6.287, 11.61], [7.542, 7.292, 12.26], [7.493, 1.018, 7.714], [10.312, 0.719, 16.3], [5.949, 0.328, 12.188], [1.676, 6.366, 6.217], [2.916, 5.162, 10.022], [7.629, 1.17, 15.371], [9.949, 2.502, 9.668], [4.261, 6.503, 5.82], [3.32, 9.563, 9.72], [8.069, 6.216, 13.304], [0.707, 5.04, 6.567], [9.153, 9.38, 10.642], [0.707, 1.94, 7.595], [1.074, 6.681, 13.168], [5.08, 1.998, 7.664], [3.612, 1.158, 13.588], [9.061, 4.726, 20.994], [7.409, 0.708, 16.905], [8.668, 2.464, 15.242], [3.809, 2.139, 22.1], [7.309, 2.14, 22.102], [2.302, 4.616, 14.48], [5.558, 6.088, 22.475], [2.51, 2.498, 14.47], [2.034, 10.19, 18.794], [5.918, 10.25, 18.904], [8.876, 10.146, 18.944], [9.765, 9.193, 15.662], [0.305, 8.863, 20.718], [9.062, 3.284, 22.524], [3.809, 8.862, 20.715], [6.031, 7.251, 18.029], [4.587, 4.666, 16.726], [3.813, 6.14, 20.516], [0.24, 8.879, 17.489], [5.164, 2.291, 18.373], [7.303, 8.861, 20.717], [9.054, 9.975, 21.002], [7.307, 6.142, 20.516], [9.055, 0.84, 22.474], [1.587, 2.133, 18.416], [0.13, 7.07, 18.599], [5.557, 9.978, 21.004], [7.314, 3.612, 20.708], [2.058, 3.282, 22.518], [0.112, 0.599, 18.387], [9.138, 4.84, 18.93], [7.245, 8.879, 18.167], [2.219, 4.74, 18.857], [0.31, 6.143, 20.515], [5.562, 4.728, 20.993], [5.558, 0.843, 22.481], [0.306, 7.385, 22.104], [9.355, 2.241, 18.447], [3.808, 7.386, 22.104], [8.019, 8.769, 16.401], [9.053, 8.53, 22.529], [5.509, 4.918, 18.944], [0.359, 3.858, 18.14], [2.21, 7.478, 18.675], [7.223, 1.725, 18.565], [0.308, 2.139, 22.098], [2.057, 6.086, 22.471], [3.812, 3.61, 20.706], [2.057, 0.84, 22.471], [0.305, 0.891, 20.515], [5.085, 9.64, 14.209], [7.388, 5.707, 18.136], [7.304, 7.386, 22.106], [9.666, 7.435, 14.872], [3.723, 6.018, 18.347], [2.057, 9.974, 20.999], [3.898, 5.632, 15.08], [2.387, 8.779, 17.054], [7.018, 3.613, 17.469], [3.812, 10.171, 16.959], [3.866, 7.187, 13.917], [3.271, 2.033, 16.182], [3.815, 0.891, 20.517], [2.057, 8.529, 22.527], [3.419, 1.25, 18.211], [0.536, 3.247, 16.269], [7.305, 0.892, 20.518], [0.31, 3.612, 20.704], [5.554, 8.533, 22.533], [2.061, 4.726, 20.993], [9.058, 6.088, 22.473], [5.56, 3.286, 22.519], [6.922, 9.682, 13.416], [4.612, 0.64, 15.386], [1.485, 9.025, 15.249], [8.32, 10.494, 14.484], [6.954, 3.778, 15.46], [2.229, 8.235, 13.666], [4.809, 8.292, 13.426], [5.435, 3.758, 17.811], [6.123, 2.932, 12.1], [0.67, 1.879, 14.116], [0.918, 5.317, 14.044], [4.516, 0.029, 12.969], [8.495, 8.711, 12.016], [3.384, 7.005, 16.545], [7.858, 5.564, 15.888], [8.62, 7.355, 18.564]]}, "run_times": ["melt and quench of 2 cells with the learned potential PET-MAD, 64 runs (160 atoms): 2,148 to 7,943 s each on 4 vCPUs (AMD EPYC, Intel Xeon).", "r²SCAN relaxation, 126 runs (160 atoms): 101 to 791 s each on 16 vCPUs (AMD EPYC, Intel Xeon).", "HSE06 single point, 4 runs (160 atoms): 426 to 880 s each on 16 vCPUs (AMD EPYC, Intel Xeon)."]}